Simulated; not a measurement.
{"series": "Guests put into the same voids of amorphous Ti₃₅Al₁₅N₅₀, in which only the guest changes", "guest": "Ag", "host": "amorphous Ti₃₅Al₁₅N₅₀", "what": "One extra Ag atom, put in turn into each cell's roomiest void and the roomiest that lies 4.5 Å or more from that, and the lowest way that was found out of the place in which it comes to rest. That can be the site of a host atom, which it has pushed away. These are single hops, often uphill or with neighbours moving too, and not a path across the film.", "method": "Plane-wave PAW DFT in our DFT code, in neutral cells at the host's own lattice, with a Gaussian smearing of 0.1 eV and no vibrational terms. r²SCAN relaxed the atoms to about 0.025 eV/Å, and ran climbing-image elastic bands to 0.06, at the one k-point (¼, ¼, ¼) and without the program's default test that a top has only one unstable direction. Its energies are single points with a search for lower electronic states, on a shifted 2×2×2 mesh, with a smooth cutoff centred on 510 eV, and are extrapolated to no smearing. PBEsol and RPBE have the same structures, scaled to the host's volume in that functional, with no relaxation or search of their own, so a very low barrier can come out negative. They start from r²SCAN's state, or for a foreign guest from V to Ni afresh, with a moment on it.", "search": "The learned potential PET-MAD-S 1.6 let the guest fall, up to six times, to any lower state that it found within 2 Å or behind a barrier under 0.3 eV. It then pulled it in up to 16 directions until it rested in a well 2 Å or more away, and relaxed up to six of those paths. r²SCAN ran up to four of the lowest. From r²SCAN's start, another learned potential then made bands to up to 32 points around the guest, and r²SCAN ran up to three of the lowest. Where r²SCAN met a lower start, both searches proposed again from there, for up to six rounds in all. r²SCAN's lowest band from the last start that moves the guest 1.8 Å or more is given, with any that ends in a well preferred. In 1 of the voids a like guest's result pointed to a much lower path or site, so its path, or its whole structure with this guest in its place, was tried too, with more rounds from any lower start. ", "definitions": "The solution energy is the cell's with the guest, less the host's and that of an atom of the guest's element. Where the host relaxed to a lower state once the guest was taken out, that state is the reference (host_settled_by_eV). The barrier is the path's top over its start, and the top over the element is the sum of those two. Any settling of the glass along the path counts in its top and end. An element's reference is its crystal, relaxed in each functional: face-centred cubic Ag. A rate is (kT/h) exp(−barrier/kT), with that prefactor assumed, for a guest that is already at the start. It ignores the hop back, and so is no rate of diffusion. Neighbours lie within 0.45 Å of the sum of the two covalent radii. Charges and volumes are Bader's, and are null where the program warned of unstable basins at or beside the guest, and for Be, whose charges proved erratic. Moments are Hirshfeld's, and in a host that is otherwise no magnet a small one on the cell alone may be an artefact. atoms_near lists those within 3.6 Å of the guest, by their x, y and z from it in Å. band is at the one k-point, and gives each image's distance of the guest from its start in Å, and its energy in eV. Of the other bands, an unfinished one was usually stopped as too high, so its top is no saddle, and one to no well ends under 0.05 eV below its top. band's_warnings are the program's own codes. estimated_change_at_a_relaxed_volume_eV comes from the pressures and the bulk modulus, and isn't included in any value.", "lab_check": "This missed its check. It rests on three loose measurements of Cu's activation energy, with a mark of 25% on average. The last probably includes the energy of solution, and our mean top over the element is 58% under it. We found no value that we could use for amorphous Ta–N, Ta–Si–N, Ti–Si–N, W–N or a carbide. In 32 scored cases in metallic glasses the same barrier was on average 53% off, and too low in all. So these single hops' barriers and rates shouldn't be taken for those of long-range diffusion. No solution energy was checked.", "known_errors": "Sites differ, so in nitrides and carbides a case's mean solution energy has a standard error of about 0.24 eV (34% of its typical size), and its mean barrier one of 0.23 eV (18%). In other hosts those are 0.16 eV (26%) and 0.18 eV (16%). A missed path leaves a barrier too high, and a missed site leaves a solution energy too high and usually its barrier too low. A settling of the glass that no run exposed counts as binding, and leaves a solution energy too low. The later rounds of the search lowered the first round's top by over 0.1 eV in 161 of 791 voids. In 5% of hops the motion across the top is chiefly the host's, so the barrier of the guest's own step may differ. In 15 cases, a search twice as hard from another seed moved 90 solution energies by a mean of 0.24 eV (31% of their mean size): 22 down and 14 up by over 0.1 eV, and at worst by 2.0. It moved 88 barriers by a mean of 0.29 eV (22% of their mean size): 22 down and 24 up by over 0.1 eV, and at worst by 2.5. It moved those 15 cases' mean barriers by a mean of 0.16 eV (12% of their mean size). Going from the one k-point to the mesh moved 1309 barriers of voids and vacancies by a mean of 0.05 eV (5% of their mean size), and a 3×3×3 mesh then moved 16 voids' barriers by a mean of 0.02 eV (1% of their mean size). VASP's r²SCAN, on the same structures, differed from 23 barriers by a mean of 0.005 eV (0.5% of their mean size). The test of a top's order left 13 voids' barriers unchanged, 12 of them in metallic glasses. Three more, in trial cells of nitrides, gave no comparison, as the repeat found a lower start. No larger cell was tried.", "the_host": {"cells": "3 periodic cells with no surface, chosen from four or five for a low energy and no strong Bragg peak, though so small a cell can be partly ordered or demixed. Learned potentials quenched them from the melt (NEP89, under 1 GPa, at about 400 K/ps; PET-MAD-S 1.6 at about 200 K/ps), with springs to keep hot anions from pairing. The learned PET-MAD-S 1.6 annealed each briefly and kept whichever of 430 or more local disturbances, swaps of unlike atoms among them, lowered it, and r²SCAN relaxed it to about zero stress. Such a glass can still settle further, and a deposited film can be more porous, less pure or crystalline.", "atoms_in_a_cell": {"Al": 18, "N": 60, "Ti": 42}, "in_r²SCAN_without_spin": {"density_g_cm3": 4.16, "one_cell's_rough_bulk_modulus_GPa": 170, "states_at_the_Fermi_level_per_eV_and_atom": 0.29, "mean_Bader_charges_e": {"Al": 2.34, "N": -1.94, "Ti": 1.77}}}, "over_the_voids": {"solution_energy_eV": {"count": 6, "mean": {"r²SCAN": 1.87, "PBEsol": 1.49, "RPBE": 1.88}, "r²SCAN's_range": [0.51, 3.46], "r²SCAN's_standard_error": 0.44, "methods'_agreement_beyond_0.05_eV": {"on_each_member's_sign": {"agree": 6, "disagree": 0}, "on_each_pair's_order": {"agree": 12, "disagree": 1, "too_close_to_tell": 2}}}, "barrier_eV": {"count": 6, "mean": {"r²SCAN": 1.6, "PBEsol": 1.58, "RPBE": 1.47}, "r²SCAN's_range": [0.58, 2.88], "r²SCAN's_standard_error": 0.33, "methods'_agreement_beyond_0.05_eV": {"on_each_member's_sign": {"agree": 6, "disagree": 0}, "on_each_pair's_order": {"agree": 14, "disagree": 0, "too_close_to_tell": 1}}}, "top_over_the_element_eV": {"count": 6, "mean": {"r²SCAN": 3.47, "PBEsol": 3.07, "RPBE": 3.36}, "r²SCAN's_range": [2.09, 4.46], "r²SCAN's_standard_error": 0.34, "methods'_agreement_beyond_0.05_eV": {"on_each_member's_sign": {"agree": 6, "disagree": 0}, "on_each_pair's_order": {"agree": 12, "disagree": 1, "too_close_to_tell": 2}}}}, "voids": [{"cell": 1, "solution_energy_eV": {"PBEsol": 0.84, "RPBE": 1.56}, "barrier_eV": {"r²SCAN": 1.9, "PBEsol": 1.83, "RPBE": 1.71}, "top_over_the_element_eV": {"r²SCAN": 3.26, "PBEsol": 2.67, "RPBE": 3.27}, "end_over_start_eV": {"r²SCAN": 1.5, "PBEsol": 1.43, "RPBE": 1.32}, "log10_of_the_hop's_rate_per_s": {"100 °C": {"r²SCAN": -12.8, "PBEsol": -11.8, "RPBE": -10.2, "spread": 2.6}, "400 °C": {"r²SCAN": -1.1, "PBEsol": -0.5, "RPBE": 0.3, "spread": 1.4}}, "in_r²SCAN": {"start's_distance_from_the_void_Å": 0.3, "at_the_start": {"neighbours": {"N": {"count": 3, "shortest_Å": 2.25, "mean_Å": 2.39}, "Ti": {"count": 6, "shortest_Å": 2.83, "mean_Å": 2.89}}, "charge_e": 0.22, "volume_Å³": 17.4, "moment_μB": 0.0}, "host_atoms_displaced_over_1_Å_at_the_start": {"Ti": 1}, "rise_in_the_cell's_pressure_on_insertion_GPa": -0.54, "estimated_change_at_a_relaxed_volume_eV": {"solution_energy": 0.01, "barrier": -0.01}, "at_the_top": {"neighbours": {"Al": {"count": 5, "shortest_Å": 2.44, "mean_Å": 2.78}, "N": {"count": 3, "shortest_Å": 2.21, "mean_Å": 2.36}, "Ti": {"count": 1, "shortest_Å": 2.52, "mean_Å": 2.52}}, "charge_e": 0.25, "volume_Å³": 17.8, "moment_μB": 0.0, "cell's_moment_μB": 0.8, "atoms_near": "N -1.91 0.91 -0.62; N 1.38 -1.95 0.06; Al -2.20 0.11 1.04; N -0.47 -1.06 -2.19; Ti 2.38 -0.49 0.65; Al 1.40 -1.26 -1.85; N 1.78 1.40 1.38; N 2.43 0.37 -1.11; Al -0.01 1.96 2.10; N -1.24 0.63 2.57; Al -2.18 -0.43 -1.96; Al -1.14 2.32 -1.52; N -2.26 -1.72 1.18; N 0.27 2.33 -2.67"}, "moving_most_across_the_top": "the guest", "at_the_end": {"neighbours": {"Al": {"count": 5, "shortest_Å": 2.51, "mean_Å": 2.84}, "N": {"count": 4, "shortest_Å": 2.31, "mean_Å": 2.4}, "Ti": {"count": 3, "shortest_Å": 2.67, "mean_Å": 2.86}}, "charge_e": 0.19, "volume_Å³": 17.0, "moment_μB": 0.0, "cell's_moment_μB": 0.6}, "jump_Å": 4.88, "neighbours_left_behind": 8, "other_atoms_that_moved_over_1_Å": [], "band": [[0.0, 0.0], [0.2, 0.77], [1.1, 0.62], [2.1, 1.31], [3.4, 1.97], [4.5, 1.63], [4.8, 1.44], [4.9, 1.39], [5.0, 1.2], [5.0, 1.1], [4.9, 1.56]], "band's_warnings": ["neb_end_point"], "other_bands'_tops_eV": ["2.13", "2.02 (to no well)", "2.36 (unfinished)", "2.59 (unfinished)"], "moved_with_spin": false, "rise_in_the_cell's_pressure_from_start_to_top_GPa": 0.63}}, {"cell": 1, "solution_energy_eV": {"r²SCAN": 1.51, "PBEsol": 1.27, "RPBE": 1.55}, "barrier_eV": {"r²SCAN": 0.58, "PBEsol": 0.53, "RPBE": 0.49}, "top_over_the_element_eV": {"r²SCAN": 2.09, "PBEsol": 1.8, "RPBE": 2.04}, "end_over_start_eV": {"r²SCAN": 0.11, "PBEsol": 0.08, "RPBE": 0.2}, "log10_of_the_hop's_rate_per_s": {"100 °C": {"r²SCAN": 5.1, "PBEsol": 5.7, "RPBE": 6.3, "spread": 1.2}, "400 °C": {"r²SCAN": 8.8, "PBEsol": 9.2, "RPBE": 9.5, "spread": 0.7}}, "in_r²SCAN": {"start's_distance_from_the_void_Å": 1.0, "at_the_start": {"neighbours": {"Al": {"count": 3, "shortest_Å": 2.65, "mean_Å": 2.83}, "N": {"count": 3, "shortest_Å": 2.23, "mean_Å": 2.36}, "Ti": {"count": 4, "shortest_Å": 2.5, "mean_Å": 2.95}}, "charge_e": -0.06, "volume_Å³": 19.2, "moment_μB": 0.0, "atoms_near": "N -2.06 -0.84 -0.10; N -1.14 1.77 -1.15; N 1.03 1.23 1.85; Ti 2.38 0.65 -0.39; N 2.33 -0.97 0.79; Al -1.60 -0.99 1.87; Ti -1.05 -2.17 -1.39; Al 0.00 1.41 -2.53; Al -2.70 0.78 -0.89; Ti 1.58 -2.57 -0.16; N 0.06 -1.63 2.59; N 1.87 1.45 -2.13; Al -0.95 3.24 -0.09; Ti 0.47 0.15 3.45"}, "host_atoms_displaced_over_1_Å_at_the_start": {}, "rise_in_the_cell's_pressure_on_insertion_GPa": 1.35, "estimated_change_at_a_relaxed_volume_eV": {"solution_energy": -0.08, "barrier": -0.02}, "at_the_top": {"neighbours": {"Al": {"count": 3, "shortest_Å": 2.49, "mean_Å": 2.88}, "N": {"count": 2, "shortest_Å": 2.47, "mean_Å": 2.47}, "Ti": {"count": 5, "shortest_Å": 2.44, "mean_Å": 2.88}}, "charge_e": -0.32, "volume_Å³": 19.7, "moment_μB": 0.0, "atoms_near": "Ti -1.34 -2.03 -0.21; N -1.35 2.06 0.01; N -2.19 -0.53 1.03; Al -0.30 1.99 -1.47; Ti 2.07 1.07 0.95; N 1.59 1.88 -0.88; Ti 1.35 -2.26 1.04; N -1.27 0.76 -2.48; N 2.05 -0.64 1.95; Al 1.33 -1.99 -1.86; Al -2.90 1.08 0.28; Ti 2.75 0.21 -1.70; N 0.35 -3.28 -0.53; Ti -0.70 -0.96 -3.15; Al -1.73 -0.58 2.93; N 0.87 1.61 3.00; N -2.13 -2.11 -1.95"}, "moving_most_across_the_top": "the guest", "at_the_end": {"neighbours": {"Al": {"count": 2, "shortest_Å": 2.51, "mean_Å": 2.55}, "N": {"count": 2, "shortest_Å": 2.31, "mean_Å": 2.4}, "Ti": {"count": 5, "shortest_Å": 2.55, "mean_Å": 2.7}}, "charge_e": -0.92, "volume_Å³": 22.1, "moment_μB": 0.0}, "jump_Å": 2.23, "neighbours_left_behind": 6, "other_atoms_that_moved_over_1_Å": [], "band": [[0.0, 0.0], [0.6, 0.26], [1.3, 0.61], [1.8, 0.47], [2.1, 0.37], [2.2, 0.29], [2.2, 0.2]], "other_bands'_tops_eV": ["0.61", "0.61"], "moved_with_spin": false, "rise_in_the_cell's_pressure_from_start_to_top_GPa": 0.24}}, {"cell": 2, "solution_energy_eV": {"r²SCAN": 2.88, "PBEsol": 2.48, "RPBE": 2.87}, "barrier_eV": {"r²SCAN": 1.31, "PBEsol": 1.56, "RPBE": 1.14}, "top_over_the_element_eV": {"r²SCAN": 4.2, "PBEsol": 4.04, "RPBE": 4.02}, "end_over_start_eV": {"r²SCAN": 0.77, "PBEsol": 0.77, "RPBE": 0.65}, "log10_of_the_hop's_rate_per_s": {"100 °C": {"r²SCAN": -4.8, "PBEsol": -8.2, "RPBE": -2.6, "spread": 5.6}, "400 °C": {"r²SCAN": 3.3, "PBEsol": 1.4, "RPBE": 4.6, "spread": 3.2}}, "in_r²SCAN": {"start's_distance_from_the_void_Å": 0.2, "at_the_start": {"neighbours": {"Al": {"count": 3, "shortest_Å": 2.66, "mean_Å": 2.69}, "N": {"count": 4, "shortest_Å": 2.3, "mean_Å": 2.44}, "Ti": {"count": 6, "shortest_Å": 2.63, "mean_Å": 2.92}}, "charge_e": 0.2, "volume_Å³": 14.9, "moment_μB": 0.0, "cell's_moment_μB": 1.4, "atoms_near": "N -0.96 1.64 1.28; N 0.11 -2.34 0.48; N -2.40 -0.78 -0.18; N 1.24 -0.32 2.19; N -0.76 1.91 -1.62; Ti 2.58 0.14 0.52; Al -0.09 2.66 -0.01; Al -2.29 0.96 -1.02; Ti -1.25 -2.19 -0.93; Ti 1.63 -1.48 -1.55; Al -0.16 -1.58 2.21; N -0.19 -1.32 -2.40; N 2.29 0.58 -1.41; N 1.79 2.29 0.74; Ti 0.80 1.68 2.38; Ti -2.69 0.62 1.63; Ti 1.03 1.51 -2.74; N 3.05 -1.87 0.03"}, "host_atoms_displaced_over_1_Å_at_the_start": {}, "rise_in_the_cell's_pressure_on_insertion_GPa": 1.16, "estimated_change_at_a_relaxed_volume_eV": {"solution_energy": -0.03, "barrier": -0.12}, "at_the_top": {"neighbours": {"Al": {"count": 1, "shortest_Å": 2.35, "mean_Å": 2.35}, "N": {"count": 2, "shortest_Å": 2.3, "mean_Å": 2.4}, "Ti": {"count": 6, "shortest_Å": 2.46, "mean_Å": 2.79}}, "charge_e": -0.6, "volume_Å³": 20.6, "moment_μB": 0.0, "atoms_near": "N -0.15 0.50 2.24; Al -1.54 -0.74 1.61; Ti 1.92 1.40 -0.64; N -1.88 -1.65 -0.06; Ti 0.74 -0.37 -2.45; N 2.42 -0.47 -1.07; Ti -0.34 -2.60 -0.67; Ti -0.24 2.52 1.44; Ti -2.16 -0.79 -1.88; Ti 1.89 0.91 2.26; N 2.11 -1.24 2.06; N 1.28 1.68 -2.48; N -1.98 2.63 0.36; Al 0.53 -1.10 3.08; N -1.02 0.10 -3.26; N 0.74 3.35 -0.21; N -3.40 0.41 -1.06"}, "moving_most_across_the_top": "the guest", "at_the_end": {"neighbours": {"Al": {"count": 4, "shortest_Å": 2.56, "mean_Å": 2.78}, "N": {"count": 5, "shortest_Å": 2.16, "mean_Å": 2.34}, "Ti": {"count": 5, "shortest_Å": 2.62, "mean_Å": 2.94}}, "charge_e": 0.33, "volume_Å³": 14.4, "moment_μB": 0.0, "cell's_moment_μB": 0.5}, "jump_Å": 3.63, "neighbours_left_behind": 8, "other_atoms_that_moved_over_1_Å": ["Ti 1.4"], "band": [[0.0, 0.0], [0.3, 0.15], [0.6, 0.84], [1.8, 1.31], [2.7, 1.12], [2.9, 1.05], [3.2, 1.26], [3.4, 1.01], [3.6, 1.0], [3.5, 1.01], [3.6, 0.76]], "other_bands'_tops_eV": ["1.51", "1.85", "2.54", "1.66 (unfinished)", "1.82 (unfinished)"], "moved_with_spin": false, "rise_in_the_cell's_pressure_from_start_to_top_GPa": 1.31}}, {"cell": 2, "solution_energy_eV": {"r²SCAN": 3.46, "PBEsol": 2.88, "RPBE": 3.23}, "barrier_eV": {"r²SCAN": 1.01, "PBEsol": 1.01, "RPBE": 0.99}, "top_over_the_element_eV": {"r²SCAN": 4.46, "PBEsol": 3.89, "RPBE": 4.22}, "end_over_start_eV": {"r²SCAN": 0.58, "PBEsol": 0.67, "RPBE": 0.6}, "log10_of_the_hop's_rate_per_s": {"100 °C": {"r²SCAN": -0.7, "PBEsol": -0.8, "RPBE": -0.5, "spread": 0.3}, "400 °C": {"r²SCAN": 5.6, "PBEsol": 5.6, "RPBE": 5.7, "spread": 0.1}}, "in_r²SCAN": {"start's_distance_from_the_void_Å": 1.0, "at_the_start": {"neighbours": {"Al": {"count": 5, "shortest_Å": 2.52, "mean_Å": 2.84}, "N": {"count": 4, "shortest_Å": 2.21, "mean_Å": 2.38}, "Ti": {"count": 2, "shortest_Å": 2.63, "mean_Å": 2.96}}, "charge_e": 0.24, "volume_Å³": 17.0, "moment_μB": 0.0, "cell's_moment_μB": 0.9, "atoms_near": "N 1.26 -1.54 0.96; N 1.48 1.86 -0.04; N -0.73 -0.76 -2.15; Al 1.77 0.90 -1.56; N -2.48 0.55 -0.12; Ti -2.11 -1.34 -0.83; Al 0.61 2.21 1.61; Al 0.52 -0.94 2.60; N -0.66 2.37 -1.64; Al 0.34 -2.99 0.28; Al -1.93 2.32 -0.17; N 1.01 0.86 2.78; Al -2.74 -0.14 1.58; N -1.41 -0.82 2.80; Ti -0.67 0.99 -3.06; N 3.02 -0.40 -1.49; N -1.16 2.86 1.42; N -1.39 -3.15 -0.75"}, "host_atoms_displaced_over_1_Å_at_the_start": {"Al": 2}, "rise_in_the_cell's_pressure_on_insertion_GPa": 2.0, "estimated_change_at_a_relaxed_volume_eV": {"solution_energy": -0.1, "barrier": 0.03}, "at_the_top": {"neighbours": {"Al": {"count": 5, "shortest_Å": 2.46, "mean_Å": 2.61}, "N": {"count": 3, "shortest_Å": 2.24, "mean_Å": 2.4}, "Ti": {"count": 1, "shortest_Å": 2.71, "mean_Å": 2.71}}, "charge_e": 0.15, "volume_Å³": 16.3, "moment_μB": 0.0, "cell's_moment_μB": 1.6}, "moving_most_across_the_top": "Al, 2.5 Å from the guest", "at_the_end": {"neighbours": {"Al": {"count": 5, "shortest_Å": 2.54, "mean_Å": 2.74}, "N": {"count": 3, "shortest_Å": 2.13, "mean_Å": 2.29}, "Ti": {"count": 2, "shortest_Å": 2.97, "mean_Å": 3.14}}, "charge_e": 0.3, "volume_Å³": 16.9, "moment_μB": 0.0, "cell's_moment_μB": 2.0}, "jump_Å": 2.14, "neighbours_left_behind": 6, "other_atoms_that_moved_over_1_Å": ["Al 1.4", "Al 1.2"], "band": [[0.0, 0.0], [0.3, 0.11], [0.6, 0.31], [0.8, 0.75], [1.0, 0.69], [1.1, 0.78], [1.4, 0.98], [1.6, 0.79], [1.9, 0.62], [2.1, 0.6]], "other_bands'_tops_eV": ["1.06", "1.23", "1.23 (unfinished)", "1.33 (unfinished)", "2.14 (unfinished)"], "moved_with_spin": false, "rise_in_the_cell's_pressure_from_start_to_top_GPa": -0.34}}, {"cell": 3, "solution_energy_eV": {"r²SCAN": 0.51, "PBEsol": 0.28, "RPBE": 0.46}, "barrier_eV": {"r²SCAN": 2.88, "PBEsol": 2.59, "RPBE": 2.76}, "top_over_the_element_eV": {"r²SCAN": 3.38, "PBEsol": 2.87, "RPBE": 3.22}, "end_over_start_eV": {"r²SCAN": 2.48, "PBEsol": 2.35, "RPBE": 2.38}, "log10_of_the_hop's_rate_per_s": {"100 °C": {"r²SCAN": -26.0, "PBEsol": -22.0, "RPBE": -24.4, "spread": 4.0}, "400 °C": {"r²SCAN": -8.4, "PBEsol": -6.2, "RPBE": -7.5, "spread": 2.2}}, "in_r²SCAN": {"start's_distance_from_the_void_Å": 1.7, "at_the_start": {"neighbours": {"Al": {"count": 1, "shortest_Å": 2.58, "mean_Å": 2.58}, "Ti": {"count": 7, "shortest_Å": 2.79, "mean_Å": 2.96}}, "charge_e": -0.86, "volume_Å³": 24.0, "moment_μB": 0.0, "cell's_moment_μB": 0.6}, "host_atoms_displaced_over_1_Å_at_the_start": {"N": 2, "Ti": 1}, "rise_in_the_cell's_pressure_on_insertion_GPa": 1.65, "estimated_change_at_a_relaxed_volume_eV": {"solution_energy": -0.07, "barrier": 0.01}, "at_the_top": {"neighbours": {"Al": {"count": 2, "shortest_Å": 2.67, "mean_Å": 2.87}, "N": {"count": 1, "shortest_Å": 2.38, "mean_Å": 2.38}, "Ti": {"count": 5, "shortest_Å": 2.55, "mean_Å": 2.71}}, "charge_e": -0.7, "volume_Å³": 22.9, "moment_μB": 0.0, "cell's_moment_μB": 0.5, "atoms_near": "N -1.64 1.71 0.20; Ti 1.15 -1.04 2.02; Ti 0.31 -0.14 -2.60; Al 2.19 1.50 -0.30; N -0.34 1.10 2.48; Ti -0.47 -2.54 -0.97; Ti -0.11 2.59 1.06; Ti -2.69 0.38 -0.80; N 0.47 -2.71 1.15; N 1.76 1.25 -2.12; N -1.62 0.60 -2.48; Al -2.19 1.10 1.85; N -2.91 -1.33 0.00; N 0.97 3.04 -0.42"}, "moving_most_across_the_top": "Ti, 2.5 Å from the guest", "at_the_end": {"neighbours": {"Al": {"count": 2, "shortest_Å": 2.91, "mean_Å": 2.93}, "N": {"count": 2, "shortest_Å": 2.3, "mean_Å": 2.37}, "Ti": {"count": 7, "shortest_Å": 2.59, "mean_Å": 2.89}}, "charge_e": -0.4, "volume_Å³": 20.0, "moment_μB": 0.0, "cell's_moment_μB": 0.3}, "jump_Å": 3.01, "neighbours_left_behind": 6, "other_atoms_that_moved_over_1_Å": ["N 2.7", "Ti 2.5", "N 1.4"], "band": [[0.0, 0.0], [0.2, 0.83], [0.2, 0.97], [0.3, 1.1], [0.5, 0.91], [0.8, 1.26], [2.0, 2.66], [2.5, 2.86], [2.4, 2.05], [2.4, 2.35], [3.0, 2.44]], "band's_warnings": ["neb_end_point"], "other_bands'_tops_eV": ["3.00", "4.19 (unfinished)"], "moved_with_spin": false, "rise_in_the_cell's_pressure_from_start_to_top_GPa": -0.12}}, {"cell": 3, "solution_energy_eV": {"r²SCAN": 1.51, "PBEsol": 1.16, "RPBE": 1.61}, "barrier_eV": {"r²SCAN": 1.91, "PBEsol": 1.98, "RPBE": 1.76}, "top_over_the_element_eV": {"r²SCAN": 3.42, "PBEsol": 3.14, "RPBE": 3.36}, "end_over_start_eV": {"r²SCAN": 1.73, "PBEsol": 1.73, "RPBE": 1.47}, "log10_of_the_hop's_rate_per_s": {"100 °C": {"r²SCAN": -12.9, "PBEsol": -13.9, "RPBE": -10.8, "spread": 3.1}, "400 °C": {"r²SCAN": -1.2, "PBEsol": -1.7, "RPBE": 0.0, "spread": 1.7}}, "in_r²SCAN": {"start's_distance_from_the_void_Å": 3.1, "at_the_start": {"neighbours": {"Al": {"count": 1, "shortest_Å": 2.52, "mean_Å": 2.52}, "N": {"count": 4, "shortest_Å": 2.18, "mean_Å": 2.37}, "Ti": {"count": 6, "shortest_Å": 2.54, "mean_Å": 2.93}}, "charge_e": -0.39, "volume_Å³": 20.1, "moment_μB": 0.0, "cell's_moment_μB": 0.7, "atoms_near": "N 1.12 1.85 0.22; N -1.81 1.07 -1.01; N -1.77 -1.67 0.31; Al 0.88 -0.69 -2.26; N -0.38 0.76 2.39; Ti 0.05 -2.44 0.69; Ti 2.63 0.78 -0.58; Ti -0.81 2.73 -0.15; Ti 1.51 1.40 2.20; Ti -3.08 -0.24 -0.08; Ti -2.09 -0.69 -2.45; N 1.56 -2.38 -1.74; N 2.20 0.58 -2.58; N -0.46 -0.30 -3.50; N -0.53 -2.35 2.62"}, "host_atoms_displaced_over_1_Å_at_the_start": {"Ti": 2}, "rise_in_the_cell's_pressure_on_insertion_GPa": 0.86, "estimated_change_at_a_relaxed_volume_eV": {"solution_energy": -0.02, "barrier": -0.02}, "at_the_top": {"neighbours": {"Al": {"count": 2, "shortest_Å": 2.75, "mean_Å": 2.87}, "N": {"count": 4, "shortest_Å": 2.13, "mean_Å": 2.38}, "Ti": {"count": 7, "shortest_Å": 2.53, "mean_Å": 3.02}}, "charge_e": 0.38, "volume_Å³": 15.9, "moment_μB": 0.0, "cell's_moment_μB": 1.3, "atoms_near": "N -1.78 -0.64 0.97; N 1.17 2.08 0.08; N 1.22 0.08 2.11; Ti 1.90 0.88 -1.42; N -0.39 -1.90 -1.68; Ti -0.73 0.01 2.51; N 2.33 -1.09 -0.86; Al -0.92 -0.29 -2.58; N 0.36 1.13 -2.52; Al 1.16 -2.57 -0.97; N -2.34 0.62 -1.76; Ti -2.97 0.74 0.17; Ti 2.73 -0.83 1.15; N -1.97 2.45 0.35; Ti -1.31 2.50 -1.50; Ti -2.00 -2.45 -0.61; Ti 1.94 2.01 2.04"}, "moving_most_across_the_top": "the guest", "at_the_end": {"neighbours": {"Al": {"count": 1, "shortest_Å": 3.08, "mean_Å": 3.08}, "N": {"count": 4, "shortest_Å": 2.07, "mean_Å": 2.32}, "Ti": {"count": 7, "shortest_Å": 2.64, "mean_Å": 2.94}}, "charge_e": 0.4, "volume_Å³": 16.0, "moment_μB": 0.0, "cell's_moment_μB": 1.3}, "jump_Å": 2.98, "neighbours_left_behind": 7, "other_atoms_that_moved_over_1_Å": ["Ti 1.7"], "band": [[0.0, 0.0], [0.1, 0.23], [0.2, 0.58], [0.6, 0.77], [1.0, 1.16], [1.5, 1.3], [1.9, 1.59], [2.1, 1.85], [2.4, 1.95], [2.8, 1.87], [3.0, 1.81]], "other_bands'_tops_eV": ["1.30 (to no well)"], "moved_with_spin": false, "rise_in_the_cell's_pressure_from_start_to_top_GPa": 0.39}}], "run_times": ["a search for paths on the learned potential PET-MAD-S 1.6 (121 atoms): 2,610 s on 16 vCPUs (Intel Xeon).", "r²SCAN relaxations and elastic bands in our DFT code, for a guest in a void, 6 runs (121 atoms): 318 to 1,793 s each on 16 vCPUs (Intel Xeon 6975P-C, Intel Xeon Platinum 8375C).", "searches for saddles and their ends with a learned potential, and not DFT, 7 runs (121 atoms): 34 to 169 s each on one shared H100.", "r²SCAN relaxations and elastic bands in our DFT code, for a guest in a void, 8 runs (121 atoms): 30 to 87 s each on one H100.", "searches for lower electronic states, and single points in r²SCAN, PBEsol and RPBE, in our DFT code, 7 runs (120 to 121 atoms): 42 to 207 s each on one H100.", "a search for paths on the learned potential PET-MAD-S 1.6 (121 atoms): 1,478 s on 4 vCPUs (Intel Xeon).", "r²SCAN relaxation of an element's crystal in our DFT code (1 atoms): 8 s on 8 vCPUs (AMD EPYC).", "PBEsol relaxation of an element's crystal in our DFT code (1 atoms): 6 s on 8 vCPUs (AMD EPYC).", "RPBE relaxation of an element's crystal in our DFT code (1 atoms): 7 s on 8 vCPUs (AMD EPYC).", "searches for lower electronic states, and single points in r²SCAN, PBEsol and RPBE, in our DFT code, 2 runs (120 atoms): 34 to 71 s each on one H200."]}